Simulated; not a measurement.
{"formula": "PtAg3", "space_group": "Pm-3m", "property": "core-level shift in X-ray photoemission", "of": {"line": "Pt 4f", "reference": "platinum, in space group 225"}, "method": {"name": "r²SCAN without spin–orbit coupling, with a core electron lifted to the Fermi level on one atom in a supercell of 32 atoms, and the valence electrons relaxed (ΔSCF). Our own script subtracts the reference crystal's result", "program": "VASP 6.6.1", "known_error": "In our tests on 43 lines of metals it missed the measured shifts by 0.3 eV on average, and Pd's and Pt's in intermetallics were about 0.6 too high."}, "notes": ["A positive shift is a higher binding energy than the reference's. The initial-state part is from the level's depth in the ground state, and the screening part is positive where the hole is screened less well than in the reference. Satellites, vibrations and surfaces are left out.", "The level's depth is from the crystal's own cell, and the screening part from two runs of the supercell with the same settings, with the hole and without. There the hole's atom is a species of its own, and the others may have softer PAW files.", "The reference was calculated at its measured structure."], "caution": "The crystal's structure or ground state is in some doubt; see the notes after the results.", "values": {"binding_energy_from_the_fermi_level_eV": 70.45, "binding_energy_shift_eV": -0.62, "initial_state_part_eV": -1.27, "screening_part_eV": 0.65, "counted_from": "the Fermi level", "reference_counted_from": "the Fermi level"}, "structure": {"cell": {"a": 4.051}, "sites": [["Pt", "1a", 0, 0, 0], ["Ag", "3c", 0, 0.5, 0.5]], "relaxed_in": "r²SCAN", "starting_structure": "a calculated one from the Materials Project"}, "ground_state": {"method": "r²SCAN", "program": "our DFT code", "energy_above_hull_meV_per_atom": 27, "magnetic_order": "none"}, "notes_on_the_results": {"notes": ["The remaining notes are on the crystal's structure and ground state.", "Learned potentials relaxed some other structures of this formula and put them higher, and DFT didn't calculate them, so one may still be lower."]}, "run_times": {"this_property": ["VASP, r²SCAN ground state with its core levels, 2 runs: 17 s (1 atom, 24×24×24 k-mesh) and 44 s (4 atoms, 3,456 k-points) on 16 vCPUs (AMD EPYC).", "VASP, r²SCAN ΔSCF core-level binding energy from a ground state and a core-hole run, 2 runs: 3.3 min (32 atoms, 54 k-points) and 4.8 min (27 atoms, 4×4×4 k-mesh) on 16 vCPUs (AMD EPYC).", "Together these used 2.4 vCPU-hours.", "Its runs, timed or not, include those on its reference."]}}